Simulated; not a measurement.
{"property": "adsorption energy", "adsorbate": "BH3", "adsorbate_name": "borane", "adsorbate_formula": "H3B", "surface": "a free monolayer of MoS₂", "series": ["Adsorption of compounds of B on a free monolayer of MoS₂, changing the ligands", "Adsorption of the compounds MH3 on a free monolayer of MoS₂, changing the central atom M"], "definition": "The energy of the slab with one adsorbate, less those of the relaxed clean slab and the free adsorbate, so that a negative one means binding. It has no zero-point, thermal or spin–orbit term.", "method": "Plane-wave PAW DFT, with a dipole correction and Gaussian smearing of 0.01 eV, extrapolated to none. r²SCAN+rVV10 relaxed the slabs at a cutoff of 570 eV with a shifted 2×2 mesh. rev-vdW-DF2, RPBE-D3, HSE06-D3 and ωB97M-V are self-consistent single points on those structures, at 510 eV (570 for ωB97M-V). D3 is the dftd3 library's, with zero damping for RPBE and Becke–Johnson damping for HSE06. The free adsorbate is in a box, at Γ. The DFT code's cutoffs are the middle of a smooth edge, and its single points have its search for lower electronic states. The slab's runs have no spin, and that with the adsorbate was tested for a magnetic state.", "slab": "The sheet has the bulk crystal's lattice, and one atom is held so that it can't drift. Its cell has 32 S and 16 Mo, and one adsorbate on one side, which is 0.72 per nm².", "search": "The learned potential PET-MAD with D3 proposed poses from 80 starts and 48 further moves. DFT took a few steps in 2 trials, and went on to relax 2. The search was for the whole molecule, and didn't look for its reactions, whose products may lie much lower. Starts were put in contact, so a barrier may lie between the gas and a structure here.", "known_errors": "Against 9 measured energies of hydrocarbons, N₂ and CO on graphite or graphene, r²SCAN+rVV10 passed our check. It missed them by 0.01 eV on average (3% of their mean), and changes between like cases by 0.02 eV (7%). The other methods' errors in the energies were 6% in rev-vdW-DF2 and 6% in RPBE-D3. None of those adsorbates had B, so this case counts as unchecked. In 76 adsorptions of molecules on silicon and, less often, its oxide and nitride, mostly weak ones, the mean differences from our values corrected to CCSD(T) were 8% (0.05 eV) for r²SCAN+rVV10, 10% for rev-vdW-DF2, 12% for ωB97M-V, 15% for RPBE-D3 and 17% for HSE06-D3. In 70 random cases, two searches that were at least as thorough as this one differed by over 0.05 eV in five (by up to 1.2 eV, or about 50%), and in a sixth only one of them found a minimum with the molecule whole. So a lower structure is missed in a few per cent or more. In 25 cases, 1.3 to 2 times the area moved the energy by 0.02 eV on average (1%), and 0.19 at most. In 27 cases on nine crystalline faces, a slab half as thick again moved it by 0.01 eV on average (1%) and 0.08 at most, but on rutile TiO₂(110) the thickness moved it by up to 0.3 eV (12%).", "notes": ["The energies count from a single molecule, but its vapour can be largely dimers or larger clusters, from which it would bind less strongly."], "adsorption_energy_eV": {"r²SCAN+rVV10": -0.8, "rev-vdW-DF2": -0.78, "RPBE-D3": -0.82, "HSE06-D3": -0.9, "ωB97M-V": -0.65}, "agreement": "The 5 functionals agree on the sign. They span 0.25 eV, or 31% of r²SCAN+rVV10's value.", "the_same_from_half_of_B2H6_eV": {"r²SCAN+rVV10": 0.28, "rev-vdW-DF2": 0.24, "RPBE-D3": 0.2, "HSE06-D3": 0.18, "ωB97M-V": 0.31}, "log10_of_the_desorption_rate_per_s": {"about": "Only an estimate, which takes the binding energy for the barrier. Its prefactor of 1e15 per second is assumed, and could be off by two or three powers of ten. Each 0.1 eV of error in the energy is about another, and r²SCAN+rVV10 mostly binds too strongly, so the true rate is probably higher, and may lie outside the range. A reaction may come first.", "150 °C": {"r²SCAN+rVV10": 5, "range_over_the_functionals": [4, 7]}, "300 °C": {"r²SCAN+rVV10": 8, "range_over_the_functionals": [7, 9]}}, "in_r²SCAN+rVV10": {"geometry": {"about": "A bond here is a distance within 0.4 Å of the sum of two covalent radii, or 0.3 Å with H.", "binding": "Its B is bonded to 1 S of the surface.", "bonds_to_the_surface": {"adsorbate B (which had bonds to 3 H) to surface S (which had bonds to 3 Mo)": {"ang": [1.95], "bond_index_ICOBI": [0.78]}}, "height_of_its_lowest_B_over_the_outermost_S_ang": 1.92, "its_most_changed_bonds_free_and_adsorbed_ang": {"B–H": [[1.19, 1.205], [1.19, 1.205], [1.191, 1.205]]}, "angles_free_and_adsorbed_deg": {"at its bonded B": [[120.0, 120.0, 120.0], [115.8, 115.9, 115.9]]}, "largest_move_in_the_slab_but_for_H_ang": {"S": 0.04}, "shortest_distance_to_its_periodic_images_ang": 10.65}, "parts_of_the_energy_eV": {"straining_the_slab": 0.02, "straining_the_adsorbate": 0.36, "joining_the_two_in_those_shapes": -1.18}, "rVV10's_term_within_the_whole_eV": -0.15, "bader_charges_e": {"net_on_the_adsorbate's_atoms": 0.01, "at_its_closest_bonds_before_and_after": {"adsorbate B (which had bonds to 3 H)": [1.93, 1.8], "surface S (which had bonds to 3 Mo)": [-0.66, -0.8]}}, "dipole_of_the_free_adsorbate_debye": 0.0, "shift_of_the_vacuum_level_on_adsorption_eV": 0.36, "vibrations": {"about": "Harmonic and unscaled. The slab is fixed but for atoms bonded to the adsorbate (unless 6.5 or more times as heavy as their partner), so some modes are partly the slab's. The zero-point change is with all of it fixed. The adsorbed list has only modes with over 12% of their kinetic energy on the adsorbate. Modes against the surface are rough, and those under 100 cm⁻¹ aren't listed.", "free_per_cm": [2690, 2689, 2552, 1195, 1195, 1156], "adsorbed_per_cm": [2544, 2542, 2455, 1114, 1113, 1056, 743, 743, 509, 269, 136, 136, 102], "change_of_zero_point_energy_on_adsorption_eV": 0.1}, "structure": {"about": "In Å, from the slab's nearest atom, with z along the outward normal.", "cell_ang": [[12.693, 0.0, 0.0], [-6.346, 10.992, 0.0], [0.0, 0.0, 20.0]], "adsorbate": ["B 0.00 0.00 1.95", "H 0.00 1.18 2.21", "H 1.02 -0.59 2.20", "H -1.02 -0.59 2.20"], "nearest_atoms_of_the_slab": ["S 0.00 0.00 0.00", "S 1.59 -2.75 0.04", "S -1.59 -2.75 0.04", "S -3.18 0.00 0.04", "S 3.18 0.00 0.04", "S 1.59 2.75 0.04", "S -1.59 2.75 0.04", "Mo 0.00 -1.85 -1.52", "Mo 1.60 0.93 -1.52", "Mo -1.60 0.93 -1.52"]}}, "orbital_levels_from_the_vacuum_eV": {"about": "A thin slab's edges differ from a thick crystal's, and may be those of either face. An empty level within 1.2 eV of the vacuum is left out.", "r²SCAN+rVV10": {"clean_slab_over_the_whole_zone": {"highest_filled": -6.16, "lowest_empty": -4.4}, "free_adsorbate": {"highest_filled": -8.79, "lowest_empty": -2.52}, "clean_slab_on_the_mesh": {"highest_filled": -6.19, "lowest_empty": -4.34}, "with_the_adsorbate_on_the_mesh": {"highest_filled": -6.54, "lowest_empty": -4.7, "shares_of_those_on_the_adsorbate": [0.01, 0.0]}}, "HSE06": {"clean_slab_over_the_whole_zone": {"highest_filled": -6.38, "lowest_empty": -4.23}, "free_adsorbate": {"highest_filled": -9.52, "lowest_empty": -2.35}, "clean_slab_on_the_mesh": {"highest_filled": -6.44, "lowest_empty": -4.16}, "with_the_adsorbate_on_the_mesh": {"highest_filled": -6.81, "lowest_empty": -4.55, "shares_of_those_on_the_adsorbate": [0.01, 0.0]}}}, "runs_below": "They are those on the slab with its adsorbate, and any that ran out of memory. The references' had like inputs, and are left out with their warnings. The first steps were stopped after six on purpose, which the DFT code can call a failure.", "run_times": ["search for poses with the learned potential PET-MAD-S 1.6.0 and D3 (52 atoms): 387 s on 16 vCPUs (AMD EPYC).", "r²SCAN+rVV10 first steps from several poses in the DFT code (52 atoms): 300 s on 8 vCPUs (Intel Xeon).", "r²SCAN+rVV10 relaxation (52 atoms): 84 s on 8 vCPUs (Intel Xeon).", "r²SCAN+rVV10 forces at displaced structures, for vibrations, in the DFT code (52 atoms): 1,856 s on 8 vCPUs (Intel Xeon).", "r²SCAN+rVV10 single point, 2 runs (52 atoms): 433 to 554 s each on 8 vCPUs (AMD EPYC).", "rev-vdW-DF2 and RPBE single points (52 atoms): 135 s on 8 vCPUs (Intel Xeon).", "HSE06 single point (52 atoms): 1,717 s on 8 vCPUs (Intel Xeon).", "run in the DFT code that needed more memory: 4,006 s on 8 vCPUs (Intel Xeon).", "ωB97M-V single point (52 atoms): 2,042 s on 16 vCPUs (Intel Xeon)."]}